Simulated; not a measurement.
{"formula": "CsHP2O6", "space_group": "P-1", "property": "relaxed structure and formation energy", "method": {"name": "r²SCAN", "program": "dft", "known_error": "On layered and molecular crystals in our tests, it missed measured formation enthalpies by 0.09 eV per atom on average, and without dispersion forces made volumes 4% too large. Its competing phases and elements may have used any of our builds. Put on one zero, their energies agreed within 0.13 meV per atom in nine of ten, but about one magnetic run in fifty ended in another state."}, "notes": ["The hull is built from a list of measured and predicted phases of these elements, in the same method. Most of those were relaxed by a learned potential and then loosely by DFT, which in a few left the potential's cell as it was.", "A label such as P1 counts that element's sites, in the structure's order.", "The formation energy is relative to bcc Cs, H₂ molecules, black P (measured enthalpies usually start from red P or else from white P, which lies higher) and O₂ molecules.", "The gap in r²SCAN is typically 20 to 30% too narrow, by our tests."], "caution": "Some of these results are doubtful; see the notes after them.", "structure": {"cell": {"a": 4.626, "b": 8.158, "c": 9.262, "alpha": 93.99, "beta": 106.22, "gamma": 105.37}, "sites": [["Cs", "2i", 0.26, 0.177, 0.3673], ["H", "2i", 0.2773, 0.7038, 0.8955], ["P", "2i", -0.0537, 0.6021, 0.2575], ["P", "2i", 0.5328, 0.2287, 0.8527], ["O", "2i", 0.2225, 0.5856, 0.762], ["O", "2i", 0.0572, 0.7093, 0.4081], ["O", "2i", 0.2661, 0.3115, 0.8681], ["O", "2i", 0.228, 0.6105, 0.1844], ["O", "2i", 0.4255, 0.0767, 0.7352], ["O", "2i", 0.3129, 0.7994, 0.9854]], "relaxed_in": "r²SCAN", "before_relaxation": {"source": "a guess, made by putting other elements into another crystal's structure, and relaxing or resizing it with learned potentials", "space_group": "P-1", "cell": {"a": 4.685, "b": 8.53, "c": 8.555, "alpha": 99.84, "beta": 100.3, "gamma": 99.79}, "sites": [["Cs", "2i", 0.247, 0.1537, 0.3551], ["H", "2i", 0.2825, 0.6681, 0.873], ["P", "2i", 0.0625, 0.6204, 0.2549], ["P", "2i", 0.4336, 0.241, 0.8736], ["O", "2i", 0.0647, 0.5533, 0.7495], ["O", "2i", 0.1392, 0.7434, 0.4078], ["O", "2i", 0.1524, 0.3206, 0.8862], ["O", "2i", 0.3475, 0.6167, 0.1717], ["O", "2i", 0.363, 0.0865, 0.7548], ["O", "2i", 0.4363, 0.767, 0.9507]]}}, "values": {"formation_energy_eV_per_atom": -2.184, "energy_above_hull_meV_per_atom": 0, "cohesive_energy_eV_per_atom": 4.87, "band_gap_eV": 6.14, "gap_is_direct": false, "least_direct_gap_eV": 6.16, "density_g_per_cm3": 3.03, "volume_Å3_per_atom": 15.99, "magnetic_order": "none", "dimensions_of_bonding": 2, "is_polar": false, "nearest_neighbours_Å": {"H–O": 1.05, "P–O": 1.47, "Cs–O": 3.06}, "neighbours": {"Cs": "9 O at 3.06 to 3.75 Å [3 more O at 4.05 to 4.15 Å]", "H": "1 O at 1.05 Å, facing 1 O at 1.43 Å (O–H···O 174°)", "P1 and P2": "4 O at 1.47 to 1.63 Å", "O1": "1 H at 1.43 Å (bonded to another atom), 1 P at 1.49 Å and 2 Cs at 3.22 and 3.36 Å", "O2": "1 P at 1.47 Å and 3 Cs (1 at 3.08, 1 at 3.11 and 1 at 3.75 Å)", "O3 and O4": "2 P at 1.59 to 1.63 Å (129 to 131° apart)", "O5": "1 P at 1.47 Å and 3 Cs (1 at 3.06, 1 at 3.13 and 1 at 3.48 Å)", "O6": "1 H at 1.05 Å, 1 P at 1.53 Å and 1 Cs at 3.64 Å"}, "shortest_distances_of_other_pairs_Å": {"Cs–P": 4.12}, "lowest_mixture_of_other_formulas": [{"formula": "CsPO3", "space_group": "P2_1/c", "share_of_atoms": 0.5, "formation_energy_eV_per_atom": -2.452, "structure_is_from": "the Materials Project"}, {"formula": "HPO3", "space_group": "Pbcm", "share_of_atoms": 0.5, "formation_energy_eV_per_atom": -1.88, "structure_is_from": "our own calculations"}], "energy_above_that_mixture_meV_per_atom": -17}, "notes_on_the_results": {"notes": ["DFT reaches this structure both by itself and after a learned potential has taken the relaxation's first steps. No distortion of lower symmetry was looked for, except any that an order of spins or orbitals brings, so the crystal may be unstable against one.", "The crystal's relaxation moved far from the starting structure.", "Through its 4 O, each P shares corners with 2 P (P–O–P 129 to 131°). That count leaves out Cs.", "The strongest bonds, judged by their lengths, form layers, and the shortest contact between those is H–O at 1.43 Å. Between atoms other than H it is O–O at 2.48 Å.", "No moments survive from a start with parallel spins.", "The band gap is indirect, from the zone-boundary point k = (0, 0.5, −0.5) to Γ. The least direct gap lies at Γ. Here k is in the reciprocal axes of the conventional cell."]}, "run_times": {"relaxation_and_ground_state": ["The learned potential PET-MAD, first guess at the structure, which DFT may not use (20 atoms): 21 s on 4 vCPUs (AMD EPYC).", "r²SCAN single point, 2 runs (20 atoms, spin-polarised): 9 s (36 k-points) and 11 s (32 k-points) on 16 vCPUs (AMD EPYC).", "r²SCAN relaxation, 4 runs (20 atoms): from 8 s (20 k-points, 5 steps) to 22 s (36 k-points, 12 steps) on 16 vCPUs (AMD EPYC), summing to 58 s.", "r²SCAN single point with band energies, 2 runs (20 atoms, 36 k-points): 8 s (bands at 38 k-points) and 11 s (bands at 129 k-points) on 16 vCPUs (AMD EPYC).", "Together these used 27 vCPU-minutes."]}}